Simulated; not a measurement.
{"formula": "Ti3Sn", "space_group": "Pmmn", "property": "magnetic ordering temperature, exchange couplings and magnons", "method": {"name": "r²SCAN linear response, with a classical Monte Carlo", "program": "The DFT code and UppASD 6.0.2"}, "notes": ["The spins are turned slightly, with all the electrons free to relax, and the energy is mapped on E = −Σ J e·e over pairs of unit vectors, so a positive J favours parallel spins.", "The model leaves out anisotropy, which can hold a collinear order against a small gain.", "The Curie–Weiss temperature is much rougher than an ordering temperature, and can have the wrong sign where couplings compete.", "A coupling's neighbours are the number of such pairs that an atom of its first site has, on average.", "An element's sites are numbered as they come in the structure.", "The values leave out spin–orbit coupling.", "The remaining notes are on the crystal's structure and ground state.", "r²SCAN can give a metal moments that are too large, or that the real one lacks, and can choose the wrong order."], "caution": "Some of these results are doubtful; see the notes after them.", "structure": {"origin_choice": 2, "cell": {"a": 4.759, "b": 5.755, "c": 5.279}, "sites": [["Ti", "2a", 0.25, 0.25, 0.1505], ["Ti", "4e", 0.25, 0.0019, 0.6452], ["Sn", "2b", 0.25, 0.75, 0.1592]], "relaxed_in": "r²SCAN", "starting_structure": "a calculated one from the Open Quantum Materials Database"}, "values": {"neel_temperature_K": null, "mean_field_temperature_K": null, "curie_weiss_temperature_K": -327, "model_keeps_the_order": false, "magnon_bandwidth_meV": null, "mean_spins_with_what_they_induce_μB": {"Ti1": 1.06, "Ti2": 0.65}, "chief_couplings": [{"pair": "Ti2–Ti2", "distance_Å": 2.83, "neighbours": 2, "spins": "opposed", "J_meV": 6.5}, {"pair": "Ti2–Ti2", "distance_Å": 2.86, "neighbours": 1, "spins": "parallel", "J_meV": -1.4}, {"pair": "Ti2–Ti2", "distance_Å": 2.9, "neighbours": 1, "spins": "parallel", "J_meV": 11.3}, {"pair": "Ti2–Ti2", "distance_Å": 4.04, "neighbours": 4, "spins": "opposed", "J_meV": -3.8}, {"pair": "Ti1–Ti2", "distance_Å": 2.98, "neighbours": 2, "spins": "opposed", "J_meV": -14.4}, {"pair": "Ti1–Ti2", "distance_Å": 2.98, "neighbours": 4, "spins": "parallel", "J_meV": -7.5}, {"pair": "Ti1–Ti2", "distance_Å": 3.03, "neighbours": 2, "spins": "opposed", "J_meV": -6.2}, {"pair": "Ti1–Ti1", "distance_Å": 4.06, "neighbours": 4, "spins": "opposed", "J_meV": -21.1}, {"pair": "Ti1–Ti1", "distance_Å": 4.76, "neighbours": 2, "spins": "parallel", "J_meV": 18.0}, {"pair": "Ti1–Ti1", "distance_Å": 5.28, "neighbours": 2, "spins": "parallel", "J_meV": 4.7}]}, "ground_state": {"method": "r²SCAN", "program": "dft", "energy_above_hull_meV_per_atom": 24, "magnetic_order": "antiferromagnetic"}, "notes_on_the_results": {"notes": ["In this calculation it is a metal.", "All of one atom's couplings add up to: Ti1 +158, Ti2 +27.3 meV. In such a sum each counts as positive where it favours this order. The model fades them out between 12 and 24 Å, and each sum is of the faded ones, though the chief couplings are given whole. In the model, parallel spins lie 70 meV per spin above this order, with the structure held.", "Cooled in UppASD, the model ends in a spiral or canted state, 9.1 meV per spin below this order. That gain is 20.6% of the cooled state's energy. In that state the Ti2–Ti2 pairs at 2.83 Å that are opposed in this order have a mean cosine of +0.92, and the Ti1–Ti2 pairs at 2.98 Å that are parallel in this order have a mean cosine of −0.53.", "In a classical Monte Carlo (UppASD) the cooled state orders at 366 K, against 555 K in mean field. Since that state isn't the collinear order that was calculated, neither of its temperatures is given as a value. Couplings from small turns may not hold so far from the calculated order, so they suggest only that turning some spins would lower it. Moments this small change their size as they turn, which the model leaves out, so the temperatures may be wrong by a factor of two or more.", "The response is on a k-mesh of 686 points, with a smearing of 0.1 eV.", "A metal's distant couplings converge slowly. In our test on 142 metals of up to 16 atoms, by the force theorem, a k-mesh 1.5 times as fine, with the couplings faded out by 36 Å, changed the mean-field temperature by a median 1%. It changed those stiffnesses and magnon speeds that we would give as values by a median 3%, and one in ten by over 14%, and it reversed the order's stability against small turns in 9 of the metals."]}, "run_times": {"this_property": ["r²SCAN single point (8 atoms, 120 k-points, spin-polarised, light settings): 35 s on 4 vCPUs (Intel Xeon).", "r²SCAN single point with exchange couplings (8 atoms, 686 k-points, spin-polarised): 8.5 min on 16 vCPUs (Intel Xeon).", "UppASD, classical Heisenberg Monte Carlo temperature scan with the model's ground state (6 spins and 7,218 couplings per cell, supercells of some thousands of spins): 11 min on 4 vCPUs (AMD EPYC).", "Together these used 3.0 vCPU-hours."]}}